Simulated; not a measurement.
{"formula": "Gd7Ti8O26", "space_group": "P1", "property": "relaxed structure and formation energy", "method": {"name": "r²SCAN+U (U = 1.4 eV on Ti)", "program": "dft", "known_error": "On oxides and halides with a U in our tests, it missed measured formation enthalpies by 0.03 eV per atom and volumes by 1% on average. Its competing phases and elements may have used one too. Put on one zero, their energies agreed within 0.13 meV per atom in nine of ten, but about one magnetic run in fifty ended in another state."}, "notes": ["The hull is built from a list of measured and predicted phases of these elements, in the same method. Most of those were relaxed by a learned potential and then loosely by DFT, which in a few left the potential's cell as it was.", "The energies of the metals with a U, and of O₂, F₂ and Cl₂, each have a shift that is fitted to measured formation enthalpies.", "A label such as Gd1 counts that element's sites, in the structure's order.", "The formation energy is relative to ferromagnetic hcp Gd, Ti's fitted energy and O₂'s fitted energy.", "In our tests on oxides, the gap in r²SCAN with a U missed measured ones by 0.5 eV on average, and was about as often too wide as too narrow.", "r²SCAN+U can choose the wrong magnetic order, or give one to a crystal that really has none."], "caution": "Some of these results are doubtful; see the notes after them.", "values": {"formation_energy_eV_per_atom": -3.518, "energy_above_hull_meV_per_atom": 74, "band_gap_eV": 1.32, "gap_is_direct": true, "least_direct_gap_eV": 1.32, "density_g_per_cm3": 5.9, "volume_Å3_per_atom": 13.04, "magnetic_order": "ferrimagnetic", "kind_of_order_is_decided_in_this_method": false, "net_moment_μB_per_formula_unit": 8.0, "dimensions_of_bonding": 3, "is_polar": true, "nearest_neighbours_Å": {"Ti–O": 1.78, "Gd–O": 2.14}, "neighbours": {"Gd1 and Gd2": "8 O at 2.14 to 2.71 Å", "Gd3 and Gd5": "7 O at 2.15 to 2.76 Å", "Gd4": "8 O (7 at 2.23 to 2.55 and 1 at 3.02 Å)", "Gd6": "8 O at 2.19 to 2.80 Å", "Gd7": "8 O at 2.24 to 2.64 Å [distorted GdO₈ cube]", "Ti1 and Ti3": "6 O at 1.88 to 2.09 Å [TiO₆ octahedron, uneven bonds, angles 79 to 102°]", "Ti2, Ti6 and Ti8": "5 O at 1.78 to 1.99 Å [distorted TiO₅ square pyramid]", "Ti4": "6 O at 1.93 to 2.02 Å [TiO₆ octahedron, angles 81 to 101°]", "Ti5": "5 O at 1.91 to 2.04 Å [distorted TiO₅ square pyramid]", "Ti7": "6 O (5 at 1.87 to 1.99 and 1 at 2.26 Å) [TiO₆ octahedron, uneven bonds, angles 79 to 101°]", "O1 and O17": "4 Gd at 2.23 to 2.30 Å", "O2, O3, O7, O8, O12, O13, O19, O20, O23 and O25": "2 Ti at 1.87 to 2.04 Å (125 to 148° apart) and 2 Gd at 2.44 to 2.76 Å", "O4": "3 Gd (2 at 2.14 and 1 at 2.17 Å)", "O5, O21 and O22": "2 Ti at 1.78 to 1.97 Å (125 to 139° apart) and 1 Gd at 2.29 to 2.43 Å", "O6, O11 and O16": "2 Ti at 1.83 to 2.03 Å (118 to 135° apart) and 2 Gd at 2.34 to 2.49 Å", "O9 and O18": "2 Ti at 1.92 to 1.99 Å (129 to 136° apart) and 2 Gd (1 at 2.31 to 2.42 and 1 at 2.72 to 2.80 Å)", "O10 and O24": "2 Ti (1 at 1.81 to 1.91 and 1 at 2.09 to 2.26 Å) and 2 Gd at 2.35 to 2.55 Å", "O14": "2 Ti at 1.88 and 1.94 Å (145° apart) and 2 Gd at 2.66 and 3.02 Å", "O15": "3 Gd (1 at 2.15, 1 at 2.19 and 1 at 2.21 Å)", "O26": "2 Ti at 1.91 and 1.95 Å (151° apart) and 1 Gd at 2.37 Å"}, "shortest_distances_of_other_pairs_Å": {"Ti–Ti": 3.26, "Gd–Ti": 3.32, "Gd–Gd": 3.53}, "lowest_mixture_of_other_formulas": [{"formula": "Gd2Ti2O7", "space_group": "Fd-3m", "share_of_atoms": 0.805, "formation_energy_eV_per_atom": -3.621, "structure_is_from": "the Materials Project"}, {"formula": "GdTi2O5", "space_group": "Pbam", "share_of_atoms": 0.195, "formation_energy_eV_per_atom": -3.475, "structure_is_by_analogy": true}], "energy_above_that_mixture_meV_per_atom": 74}, "structure": {"cell": {"a": 7.191, "b": 7.257, "c": 10.25, "alpha": 89.46, "beta": 88.88, "gamma": 89.79}, "sites": [["Gd", "1a", 0, 0, 0], ["Gd", "1a", -0.01, 0.5085, 0.0003], ["Gd", "1a", 0.2204, 0.7599, 0.2679], ["Gd", "1a", 0.2523, 0.2314, 0.7361], ["Gd", "1a", 0.502, 0.5254, 0.5028], ["Gd", "1a", 0.5337, 0.0123, 0.4724], ["Gd", "1a", 0.762, 0.2563, 0.7324], ["Ti", "1a", 0.0127, 0.0138, 0.4963], ["Ti", "1a", 0.0336, 0.5167, 0.519], ["Ti", "1a", 0.2585, 0.7704, 0.756], ["Ti", "1a", 0.2606, 0.2604, 0.2432], ["Ti", "1a", 0.4993, 0.0238, 0.9956], ["Ti", "1a", 0.5064, 0.4722, 0.982], ["Ti", "1a", 0.7493, 0.7701, 0.7474], ["Ti", "1a", 0.751, 0.229, 0.2215], ["O", "1a", 0.0024, 0.2583, 0.8686], ["O", "1a", 0.0036, 0.7472, 0.8107], ["O", "1a", 0.0081, 0.2537, 0.1614], ["O", "1a", 0.0166, 0.7525, 0.1141], ["O", "1a", 0.0171, 0.7595, 0.4421], ["O", "1a", 0.0169, 0.2606, 0.5824], ["O", "1a", 0.1809, 0.4519, 0.3701], ["O", "1a", 0.2121, 0.0611, 0.3723], ["O", "1a", 0.2097, 0.9608, 0.6237], ["O", "1a", 0.2241, 0.5492, 0.629], ["O", "1a", 0.2888, 0.966, 0.8728], ["O", "1a", 0.3082, 0.0395, 0.1279], ["O", "1a", 0.3173, 0.4584, 0.1225], ["O", "1a", 0.3157, 0.5828, 0.8847], ["O", "1a", 0.4899, 0.7541, 0.3687], ["O", "1a", 0.4988, 0.2551, 0.8935], ["O", "1a", 0.5073, 0.2522, 0.6104], ["O", "1a", 0.5087, 0.7586, 0.6693], ["O", "1a", 0.5129, 0.2699, 0.3184], ["O", "1a", 0.7107, 0.9563, 0.8696], ["O", "1a", 0.7061, 0.0389, 0.118], ["O", "1a", 0.7012, 0.4356, 0.1082], ["O", "1a", 0.7041, 0.5587, 0.868], ["O", "1a", 0.7939, 0.542, 0.601], ["O", "1a", 0.8024, 0.9643, 0.6182], ["O", "1a", 0.8225, 0.1113, 0.3809]], "relaxed_in": "r²SCAN+U (U = 1.4 eV on Ti)", "before_relaxation": {"source": "a calculated one from the Materials Project", "space_group": "P1", "cell": {"a": 7.217, "b": 7.339, "c": 10.295, "alpha": 89.43, "beta": 88.63, "gamma": 89.77}, "sites": [["Gd", "1a", 0, 0, 0], ["Gd", "1a", 0.0036, 0.5112, 0.0094], ["Gd", "1a", 0.228, 0.7694, 0.2735], ["Gd", "1a", 0.2621, 0.2352, 0.7402], ["Gd", "1a", 0.5115, 0.5331, 0.5052], ["Gd", "1a", 0.5462, 0.0205, 0.4792], ["Gd", "1a", 0.7735, 0.2762, 0.7338], ["Ti", "1a", 0.0243, 0.0184, 0.5074], ["Ti", "1a", 0.046, 0.5247, 0.5234], ["Ti", "1a", 0.2725, 0.7693, 0.7663], ["Ti", "1a", 0.276, 0.2651, 0.2487], ["Ti", "1a", 0.5057, 0.0509, 0.9992], ["Ti", "1a", 0.5163, 0.4744, 0.9991], ["Ti", "1a", 0.7546, 0.7713, 0.7566], ["Ti", "1a", 0.7645, 0.2336, 0.2283], ["O", "1a", 0.0107, 0.2618, 0.8743], ["O", "1a", 0.0144, 0.7611, 0.8145], ["O", "1a", 0.0195, 0.2585, 0.1642], ["O", "1a", 0.0248, 0.7601, 0.1186], ["O", "1a", 0.0275, 0.769, 0.4507], ["O", "1a", 0.0285, 0.2695, 0.5888], ["O", "1a", 0.1864, 0.4597, 0.3749], ["O", "1a", 0.2195, 0.073, 0.3768], ["O", "1a", 0.2222, 0.9698, 0.6298], ["O", "1a", 0.2371, 0.5566, 0.6343], ["O", "1a", 0.3077, 0.969, 0.8818], ["O", "1a", 0.3219, 0.0434, 0.1322], ["O", "1a", 0.3235, 0.4822, 0.1326], ["O", "1a", 0.3262, 0.5877, 0.8906], ["O", "1a", 0.4964, 0.7649, 0.3747], ["O", "1a", 0.5102, 0.2637, 0.8951], ["O", "1a", 0.517, 0.2621, 0.6147], ["O", "1a", 0.5194, 0.7647, 0.6729], ["O", "1a", 0.5239, 0.2809, 0.3257], ["O", "1a", 0.7061, 0.9487, 0.8836], ["O", "1a", 0.7112, 0.0469, 0.1215], ["O", "1a", 0.7152, 0.4483, 0.1179], ["O", "1a", 0.7158, 0.5631, 0.8737], ["O", "1a", 0.8022, 0.5474, 0.6049], ["O", "1a", 0.8115, 0.9762, 0.6272], ["O", "1a", 0.8331, 0.1168, 0.3848]]}}, "notes_on_the_results": {"notes": ["DFT reaches this structure both by itself and after a learned potential has taken the relaxation's first steps. No distortion of lower symmetry was looked for, except any that an order of spins or orbitals brings, so the crystal may be unstable against one.", "Through its 7 to 8 O, each Gd shares edges with 4 to 6 Gd and 4 to 6 Ti, and corners with 0 to 2 Ti. Through its 5 to 6 O, each Ti shares edges with 3 to 6 Gd, and corners with 0 to 1 Gd and 5 to 6 Ti (Ti–O–Ti 118 to 151°).", "No other structure of this formula was found to lie lower.", "The magnetic order is undecided, since the lowest states are too close to rank with confidence.", "Occupations of the d shells' natural orbitals, out of 1 for each spin, with U = 1.4 eV on Ti: Ti1, 0.30, 0.29, 0.16 × 2, 0.15 in both spins; Ti2, 0.30, 0.27, 0.21, 0.17, 0.15 in both spins; Ti3, 0.30, 0.29, 0.17, 0.16, 0.15 in both spins; Ti4, 0.30, 0.29, 0.16, 0.15, 0.14 in both spins. Other sites are left out.", "The electrons with a U may settle in several states, and this is the lowest that a search found in this cell.", "The band gap is direct, at a point near k = (0.28, 0, 0.16). Both edges of the gap belong to the majority spin. The valence bands are as high at the zone-boundary point k = (0.5, 0, 0.5), to within 0.01 eV. Here k is in the reciprocal axes of the conventional cell."]}, "run_times": {"relaxation_and_ground_state": ["The learned potential PET-OMat, first guess at the structure, which DFT may not use (41 atoms): 22 s on 4 vCPUs (AMD EPYC).", "r²SCAN+U single point, 60 runs (spin-polarised): from 13 s (41 atoms, 12 k-points, light settings) to 6.3 min (82 atoms, 36 k-points) on 16 vCPUs (AMD EPYC), summing to 91 min.", "r²SCAN+U single point, 2 runs (41 atoms, spin-polarised): 6 s (24 k-points) and 8 s (72 k-points) on one H100 GPU.", "r²SCAN+U single point (41 atoms, 12 k-points, spin-polarised, light settings): 1.8 min on 4 vCPUs (Intel Xeon Platinum 8488C).", "r²SCAN+U search for the lowest filling of the orbitals (41 atoms, 4 k-points, spin-polarised, light settings): 3.8 min on 16 vCPUs (Intel Xeon).", "r²SCAN+U search for the lowest filling of the orbitals (41 atoms, 4 k-points, spin-polarised, light settings): 2.4 min on 4 vCPUs (Intel Xeon Platinum 8488C).", "r²SCAN+U relaxation (41 atoms, 36 k-points, spin-polarised, 12 steps): 4.6 min on 16 vCPUs (AMD EPYC).", "r²SCAN+U relaxation (41 atoms, 24 k-points, spin-polarised, 8 steps): 9 s on one H100 GPU.", "r²SCAN+U single point with band energies (41 atoms, 72 k-points, bands at 74 k-points, spin-polarised): 9 s on one H100 GPU.", "r²SCAN+U single point with band energies, 2 runs (41 atoms, 72 k-points, spin-polarised): 2.9 min (bands at 61 k-points) and 3.7 min (bands at 30 k-points) on 16 vCPUs.", "Together these used 28 vCPU-hours and 32 s of an H100."]}}